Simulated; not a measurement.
{"material": "amorphous Si₀.₆Y₀.₄O₁.₈ on monolayer MoSe₂", "family": "amorphous insulators on monolayer channels", "design": {"channel": "MoSe2", "host": "Si", "guest": "Y", "share": 0.4, "nitrogen": 0}, "what": "one periodic stack of amorphous Si₀.₆Y₀.₄O₁.₈ and monolayer MoSe₂, with two interfaces", "formula": "Mo12Y18H8O85Se24Si27", "method": "A stack is periodic, with one perfect trigonal prismatic sheet of 12 formula units between the two faces of a film of the insulator. The film was melted and quenched alone by the learned potential PET-MAD, with every mass set to 25 u, and four hydrogens on each face, which extra anions balance (two H₂O in an oxide). Restraints kept it within 21 Å, the anions apart, and each hydrogen on an anion near its face. That potential, with D3's dispersion, laid the sheet on the film and set the stack's height. Then r²SCAN+rVV10 relaxed its atoms for up to about eight steps at Γ, and r²SCAN at one other k-point lined up the sheet and the film's middle by the potentials at their atoms. The insulator's edges are medians over 6 cells of the glass alone, which PET-MAD quenched and r²SCAN relaxed. They are from PBE0 with 1/ε∞ of exact exchange, in one snapshot of PET-MAD's zero-point and 300 K vibrations. The sheet is cut from the 2H crystal, as r²SCAN+rVV10 relaxes that. Its edges are the free sheet's in HSE06, each moved as spin–orbit coupling moves r²SCAN's. The code is our DFT code, but for the crystal, the spin–orbit shifts and the glass's ε∞, which are VASP's.", "check_against_measurements": {"summary": "This method failed its check, against 20 barriers for holes by photoemission on MoS₂ and WS₂ of one or more layers. A change of insulator was 1.31 eV off (root mean square), where 0.5 was allowed and predicting no change gives 1.28. The values were 1.0 eV off, and the worst, one each of TiO₂ and ZnO, 2.5 eV. Three changes of channel on silica were 0.95 eV off, against 0.57. Six conduction edges by internal photoemission were from 0.4 eV too low to 1.4 eV too high. These figures are from before hydrogen was tethered to the anions in the melt. The channel's gap, which the barrier for electrons subtracts, is unchecked, as are the density, the permittivity and the bonds.", "properties": {}}, "caveats": ["The barriers rest on the dipoles of the film's faces, which the potential and the assumed amount of hydrogen set, and the standard errors leave that out. The potential feels no long-range field, and nothing keeps a film unpolarised. So a stack's barriers are for the film's middle, between faces whose own can differ by 2 eV. An insulator that is grown on a sheet may meet it quite differently, and its screening of the sheet's gap isn't included.", "A stack has a gap if r²SCAN gives it over 0.3 eV at its one k-point. The others are averaged in, and the mean is unsound if they are the majority.", "By our own rule, a cell is partly crystallised if its cations' strongest Bragg peak is over half a perfect crystal's. Glassy ones have 0.15 to 0.4 of it, and some lie between.", "The hybrid's gaps of these glasses can miss those of real films by about 2 eV either way. Silica's is 9.9 eV against a measured 8.9 (Afanas'ev and Stesmans, 2000).", "The quick quench leaves defects in some films, such as molecules of water, or silicon with under four anions."], "this_stack": {"electron_barrier_ev": 2.272, "hole_barrier_ev": 3.538, "r2scan_gap_at_one_k_point_ev": 1.999}, "mean_of_all_stacks": {"electron_barrier_ev": 2.46, "hole_barrier_ev": 3.351, "percent_with_a_gap": 100.0}, "partly_crystallised": false, "strongest_bragg_peak_of_the_cations": 0.195, "closest_pair_across_without_hydrogen": {"atoms": "Se–O", "angstrom": 2.92}, "hydrogens_on_no_anion": 0, "quench_ps": 14.7, "structure_from_learned_potential": {"lattice_angstrom": [[11.46, 0.0, 0.0], [-5.73, 9.924, 0.0], [0.0, 0.0, 26.984]], "sites_fractional": [["Mo", 0.1712, 0.6536, 0.0672], ["Se", 0.8368, 0.3197, 0.005], ["Se", 0.8385, 0.3191, 0.1265], ["Mo", 0.3375, 0.9862, 0.0682], ["Se", 0.0041, 0.6546, 0.0061], ["Se", 0.003, 0.6503, 0.1284], ["Mo", 0.17, 0.1532, 0.068], ["Se", 0.8371, 0.8189, 0.0067], ["Se", 0.8355, 0.8204, 0.1296], ["Mo", 0.3374, 0.4868, 0.0673], ["Se", 0.0043, 0.1519, 0.0057], ["Se", 0.0031, 0.1538, 0.1284], ["Mo", 0.5039, 0.8195, 0.067], ["Se", 0.1721, 0.488, 0.0054], ["Se", 0.1696, 0.486, 0.1282], ["Mo", 0.5028, 0.3193, 0.068], ["Se", 0.1682, 0.9842, 0.0086], ["Se", 0.1702, 0.9865, 0.1298], ["Mo", 0.6699, 0.654, 0.0679], ["Se", 0.3367, 0.3189, 0.0064], ["Se", 0.3364, 0.3203, 0.1288], ["Mo", 0.8367, 0.9861, 0.0673], ["Se", 0.504, 0.6528, 0.006], ["Se", 0.5031, 0.6535, 0.1288], ["Mo", 0.6699, 0.1526, 0.0666], ["Se", 0.3373, 0.821, 0.0059], ["Se", 0.3384, 0.8193, 0.1285], ["Mo", 0.8373, 0.4862, 0.0668], ["Se", 0.5017, 0.1529, 0.0062], ["Se", 0.505, 0.1537, 0.1291], ["Mo", 0.0019, 0.8184, 0.0688], ["Se", 0.6689, 0.4864, 0.0064], ["Se", 0.6717, 0.4869, 0.1286], ["Mo", 0.0047, 0.3197, 0.0662], ["Se", 0.6703, 0.986, 0.0055], ["Se", 0.6703, 0.9871, 0.1284], ["Si", 0.0369, 0.9602, 0.5872], ["Si", 0.3867, 0.9838, 0.565], ["O", 0.3027, 0.573, 0.6211], ["O", 0.8307, 0.0484, 0.3713], ["O", 0.6129, 0.3349, 0.3238], ["O", 0.9117, 0.2219, 0.2316], ["Y", 0.2105, 0.3776, 0.585], ["O", 0.3409, 0.0647, 0.7185], ["Si", 0.256, 0.9933, 0.8497], ["Si", 0.9964, 0.4318, 0.3485], ["Y", 0.0444, 0.1228, 0.4998], ["O", 0.1732, 0.784, 0.2279], ["O", 0.8772, 0.6307, 0.3318], ["Si", 0.7498, 0.6104, 0.6647], ["O", 0.3556, 0.9064, 0.6187], ["O", 0.1195, 0.6566, 0.6689], ["O", 0.5323, 0.7216, 0.7582], ["Y", 0.9437, 0.0933, 0.6599], ["O", 0.8505, 0.9782, 0.4788], ["O", 0.9875, 0.3718, 0.459], ["O", 0.5937, 0.0968, 0.6984], ["O", 0.0844, 0.1238, 0.5915], ["O", 0.767, 0.0068, 0.7146], ["O", 0.958, 0.4324, 0.291], ["O", 0.6272, 0.0328, 0.7873], ["O", 0.852, 0.5533, 0.5511], ["O", 0.401, 0.7835, 0.6912], ["O", 0.5795, 0.7827, 0.3219], ["O", 0.4989, 0.3788, 0.235], ["Y", 0.1559, 0.8799, 0.4686], ["O", 0.3597, 0.5359, 0.302], ["O", 0.345, 0.2929, 0.385], ["O", 0.0391, 0.1188, 0.8036], ["O", 0.8527, 0.856, 0.8062], ["Y", 0.3329, 0.9491, 0.2842], ["O", 0.7219, 0.5936, 0.471], ["O", 0.1843, 0.3554, 0.5039], ["Si", 0.1399, 0.0399, 0.3205], ["O", 0.2266, 0.7913, 0.7499], ["Y", 0.5608, 0.9446, 0.6376], ["O", 0.5025, 0.1272, 0.2558], ["Y", 0.7368, 0.7996, 0.7404], ["O", 0.2275, 0.1114, 0.4665], ["Y", 0.4484, 0.8363, 0.7938], ["O", 0.3694, 0.1206, 0.8179], ["O", 0.3642, 0.7783, 0.2856], ["Si", 0.1289, 0.4578, 0.4891], ["O", 0.0775, 0.2578, 0.7166], ["O", 0.0461, 0.1084, 0.3187], ["O", 0.9043, 0.2012, 0.5369], ["O", 0.9874, 0.9901, 0.8898], ["O", 0.5906, 0.8808, 0.4491], ["O", 0.5003, 0.06, 0.3453], ["Si", 0.1116, 0.162, 0.75], ["Si", 0.4545, 0.2645, 0.5935], ["O", 0.118, 0.5139, 0.5433], ["O", 0.7715, 0.3527, 0.2259], ["Si", 0.8691, 0.2367, 0.5898], ["O", 0.0026, 0.31, 0.6278], ["O", 0.5029, 0.2208, 0.6442], ["O", 0.0373, 0.9279, 0.5299], ["Y", 0.2071, 0.6891, 0.5912], ["O", 0.6263, 0.7934, 0.6463], ["O", 0.7944, 0.322, 0.5896], ["O", 0.2517, 0.045, 0.9047], ["Si", 0.4074, 0.6879, 0.3173], ["O", 0.0235, 0.3076, 0.3543], ["Si", 0.9219, 0.7545, 0.2927], ["O", 0.4428, 0.779, 0.8683], ["Si", 0.7523, 0.4364, 0.5891], ["Si", 0.3739, 0.1787, 0.7641], ["Y", 0.0173, 0.4085, 0.702], ["O", 0.2763, 0.1275, 0.2905], ["O", 0.3689, 0.3361, 0.6039], ["O", 0.5279, 0.2725, 0.7432], ["O", 0.7813, 0.4172, 0.4655], ["Y", 0.7025, 0.7767, 0.4663], ["O", 0.6132, 0.5604, 0.3155], ["Y", 0.7266, 0.5162, 0.3849], ["Y", 0.4013, 0.3701, 0.3084], ["O", 0.2245, 0.5546, 0.7282], ["O", 0.1059, 0.9034, 0.6238], ["O", 0.7083, 0.7112, 0.389], ["O", 0.2285, 0.5825, 0.454], ["O", 0.7748, 0.0937, 0.6177], ["O", 0.0817, 0.1705, 0.4137], ["O", 0.6223, 0.5812, 0.6989], ["O", 0.7357, 0.1939, 0.3024], ["Y", 0.6998, 0.0323, 0.5048], ["O", 0.7304, 0.1714, 0.4405], ["O", 0.6629, 0.8109, 0.5485], ["O", 0.7216, 0.6516, 0.6089], ["O", 0.5997, 0.3706, 0.5691], ["O", 0.1122, 0.9378, 0.8212], ["O", 0.878, 0.9064, 0.6103], ["Si", 0.5869, 0.1849, 0.3066], ["O", 0.8336, 0.2606, 0.7357], ["Si", 0.7173, 0.789, 0.5998], ["O", 0.903, 0.6887, 0.2388], ["Y", 0.6228, 0.9794, 0.3804], ["Si", 0.2407, 0.6702, 0.4045], ["O", 0.0746, 0.8847, 0.3001], ["O", 0.3798, 0.7032, 0.3763], ["O", 0.3031, 0.8817, 0.849], ["Si", 0.8444, 0.2974, 0.2611], ["O", 0.2753, 0.2396, 0.7578], ["O", 0.119, 0.5724, 0.3662], ["O", 0.7766, 0.4881, 0.6474], ["Si", 0.2442, 0.6994, 0.7093], ["Si", 0.8406, 0.5694, 0.4914], ["O", 0.8613, 0.3958, 0.3825], ["O", 0.2428, 0.8072, 0.4153], ["O", 0.9819, 0.6788, 0.4692], ["O", 0.0545, 0.0255, 0.7159], ["Si", 0.7161, 0.1057, 0.7399], ["Y", 0.7171, 0.4893, 0.2544], ["O", 0.3781, 0.1219, 0.563], ["Si", 0.678, 0.7201, 0.3313], ["Si", 0.2267, 0.165, 0.4117], ["Si", 0.8391, 0.3289, 0.4388], ["O", 0.1749, 0.0247, 0.3784], ["Si", 0.9845, 0.1538, 0.3654], ["Si", 0.988, 0.9704, 0.8296], ["O", 0.8763, 0.7303, 0.6953], ["O", 0.8163, 0.8109, 0.3002], ["O", 0.2743, 0.8642, 0.5304], ["Si", 0.4993, 0.1657, 0.6977], ["Y", 0.1036, 0.8608, 0.7004], ["O", 0.5417, 0.0165, 0.5577], ["Y", 0.4405, 0.6083, 0.6882], ["H", 0.4776, 0.2878, 0.2263], ["H", 0.0738, 0.7451, 0.2276], ["H", 0.9302, 0.1616, 0.2504], ["H", 0.1903, 0.7107, 0.2339], ["H", 0.4806, 0.7369, 0.8883], ["H", 0.1668, 0.0397, 0.913], ["H", 0.3368, 0.8503, 0.8766], ["H", 0.9192, 0.0055, 0.9038]]}, "structure_after_r2scan": {"lattice_angstrom": [[11.46, 0.0, 0.0], [-5.73, 9.924, 0.0], [0.0, 0.0, 26.984]], "sites_fractional": [["Mo", 0.1662, 0.6212, 0.0683], ["Se", 0.8326, 0.2873, 0.0056], ["Se", 0.8335, 0.2859, 0.1283], ["Mo", 0.3327, 0.9545, 0.0688], ["Se", 0.9995, 0.6217, 0.0069], ["Se", 0.9982, 0.6178, 0.1301], ["Mo", 0.1651, 0.1204, 0.0683], ["Se", 0.8329, 0.7874, 0.007], ["Se", 0.8313, 0.7889, 0.1305], ["Mo", 0.3327, 0.4543, 0.0682], ["Se", 0.9992, 0.1204, 0.0064], ["Se", 0.9988, 0.1215, 0.1296], ["Mo", 0.4995, 0.7877, 0.068], ["Se", 0.1671, 0.4556, 0.0064], ["Se", 0.1653, 0.4535, 0.1298], ["Mo", 0.4979, 0.2869, 0.0685], ["Se", 0.1631, 0.9507, 0.0085], ["Se", 0.1655, 0.9547, 0.1307], ["Mo", 0.6657, 0.6223, 0.0684], ["Se", 0.332, 0.2871, 0.0067], ["Se", 0.3306, 0.2867, 0.1298], ["Mo", 0.8323, 0.9545, 0.0681], ["Se", 0.4993, 0.6211, 0.0065], ["Se", 0.4986, 0.6213, 0.1301], ["Mo", 0.6654, 0.121, 0.0675], ["Se", 0.3325, 0.7886, 0.0067], ["Se", 0.334, 0.7877, 0.1298], ["Mo", 0.8334, 0.4533, 0.0677], ["Se", 0.4974, 0.1207, 0.0065], ["Se", 0.5004, 0.1216, 0.1301], ["Mo", 0.9973, 0.7858, 0.0695], ["Se", 0.6653, 0.4543, 0.0071], ["Se", 0.6675, 0.4553, 0.129], ["Mo", 0.9997, 0.2876, 0.0673], ["Se", 0.6657, 0.954, 0.0062], ["Se", 0.6657, 0.9552, 0.1296], ["Si", 0.0357, 0.9667, 0.5864], ["Si", 0.3876, 0.9916, 0.5647], ["O", 0.3012, 0.5816, 0.6208], ["O", 0.8305, 0.0484, 0.3714], ["O", 0.614, 0.3446, 0.3215], ["O", 0.9241, 0.2354, 0.2373], ["Y", 0.21, 0.3847, 0.5852], ["O", 0.3436, 0.0737, 0.7202], ["Si", 0.2614, 0.0121, 0.8503], ["Si", 0.9938, 0.4415, 0.3509], ["Y", 0.0455, 0.1295, 0.4981], ["O", 0.1733, 0.7847, 0.2299], ["O", 0.9007, 0.6638, 0.3414], ["Si", 0.7453, 0.6163, 0.665], ["O", 0.3544, 0.9129, 0.6182], ["O", 0.1176, 0.6614, 0.6671], ["O", 0.5331, 0.7332, 0.7568], ["Y", 0.9425, 0.1012, 0.6589], ["O", 0.8509, 0.9821, 0.4786], ["O", 0.9959, 0.3748, 0.4567], ["O", 0.5956, 0.107, 0.6978], ["O", 0.083, 0.1299, 0.5912], ["O", 0.7666, 0.0153, 0.7136], ["O", 0.952, 0.4445, 0.2941], ["O", 0.6264, 0.0414, 0.7864], ["O", 0.8519, 0.5685, 0.5541], ["O", 0.3997, 0.7938, 0.6915], ["O", 0.5819, 0.792, 0.3196], ["O", 0.4913, 0.3834, 0.2328], ["Y", 0.1596, 0.8862, 0.468], ["O", 0.3644, 0.5456, 0.3023], ["O", 0.3467, 0.3018, 0.3841], ["O", 0.042, 0.132, 0.8019], ["O", 0.8591, 0.8689, 0.804], ["Y", 0.3303, 0.9563, 0.2852], ["O", 0.7453, 0.6076, 0.4665], ["O", 0.1895, 0.3624, 0.5043], ["Si", 0.1415, 0.0552, 0.3167], ["O", 0.2197, 0.7972, 0.7482], ["Y", 0.5599, 0.9529, 0.6375], ["O", 0.5014, 0.1307, 0.2566], ["Y", 0.7366, 0.8083, 0.7402], ["O", 0.2263, 0.1159, 0.4641], ["Y", 0.4459, 0.845, 0.7916], ["O", 0.3744, 0.1418, 0.8192], ["O", 0.3652, 0.7885, 0.2877], ["Si", 0.1337, 0.4639, 0.4884], ["O", 0.08, 0.268, 0.7143], ["O", 0.0477, 0.1239, 0.3167], ["O", 0.9049, 0.2097, 0.536], ["O", 0.9895, 0.0024, 0.8883], ["O", 0.5929, 0.8881, 0.4484], ["O", 0.5004, 0.0709, 0.3469], ["Si", 0.1143, 0.1731, 0.7482], ["Si", 0.4532, 0.2708, 0.5933], ["O", 0.1173, 0.5179, 0.5424], ["O", 0.7737, 0.3531, 0.2258], ["Si", 0.8684, 0.2452, 0.5887], ["O", 0.001, 0.3167, 0.6271], ["O", 0.4997, 0.2244, 0.6438], ["O", 0.0388, 0.936, 0.529], ["Y", 0.2036, 0.6945, 0.5894], ["O", 0.6264, 0.803, 0.6458], ["O", 0.7966, 0.3333, 0.5891], ["O", 0.2548, 0.0593, 0.9056], ["Si", 0.4107, 0.6971, 0.3175], ["O", 0.0119, 0.3113, 0.355], ["Si", 0.926, 0.7653, 0.2957], ["O", 0.4325, 0.7754, 0.8638], ["Si", 0.7507, 0.445, 0.5895], ["Si", 0.3775, 0.1923, 0.7641], ["Y", 0.0177, 0.4176, 0.7013], ["O", 0.2795, 0.1454, 0.2882], ["O", 0.3674, 0.342, 0.6042], ["O", 0.5309, 0.2848, 0.7424], ["O", 0.793, 0.4177, 0.4756], ["Y", 0.702, 0.7805, 0.4652], ["O", 0.6255, 0.5727, 0.311], ["Y", 0.7307, 0.5289, 0.382], ["Y", 0.4064, 0.3805, 0.3074], ["O", 0.2243, 0.5636, 0.7274], ["O", 0.1038, 0.9091, 0.6232], ["O", 0.6945, 0.7107, 0.3881], ["O", 0.2367, 0.5904, 0.4546], ["O", 0.7737, 0.1013, 0.6163], ["O", 0.0824, 0.1784, 0.4123], ["O", 0.6185, 0.588, 0.6993], ["O", 0.7358, 0.2013, 0.3046], ["Y", 0.7006, 0.0368, 0.5042], ["O", 0.7352, 0.1785, 0.4404], ["O", 0.6608, 0.8151, 0.5474], ["O", 0.7161, 0.657, 0.6094], ["O", 0.5983, 0.3774, 0.5689], ["O", 0.1191, 0.9554, 0.8204], ["O", 0.8763, 0.9126, 0.6091], ["Si", 0.5868, 0.1926, 0.3069], ["O", 0.8351, 0.2687, 0.735], ["Si", 0.7154, 0.7957, 0.5992], ["O", 0.8981, 0.6866, 0.244], ["Y", 0.6239, 0.9871, 0.3791], ["Si", 0.2465, 0.6777, 0.4051], ["O", 0.0783, 0.9017, 0.295], ["O", 0.3855, 0.7109, 0.3769], ["O", 0.3128, 0.9037, 0.8475], ["Si", 0.8474, 0.3052, 0.2637], ["O", 0.278, 0.2512, 0.7557], ["O", 0.1235, 0.5778, 0.3677], ["O", 0.7701, 0.4925, 0.6482], ["Si", 0.2417, 0.7069, 0.708], ["Si", 0.8533, 0.5762, 0.4933], ["O", 0.8623, 0.4111, 0.3867], ["O", 0.2482, 0.8152, 0.415], ["O", 0.0016, 0.6795, 0.4751], ["O", 0.0563, 0.0357, 0.7146], ["Si", 0.7169, 0.1143, 0.7394], ["Y", 0.7107, 0.4888, 0.2464], ["O", 0.3777, 0.1291, 0.5622], ["Si", 0.6797, 0.729, 0.3294], ["Si", 0.2271, 0.1721, 0.4094], ["Si", 0.8442, 0.3361, 0.4416], ["O", 0.175, 0.0352, 0.3744], ["Si", 0.9823, 0.1601, 0.3648], ["Si", 0.9923, 0.9843, 0.8284], ["O", 0.8731, 0.7375, 0.6948], ["O", 0.8228, 0.8251, 0.3025], ["O", 0.2773, 0.8725, 0.5296], ["Si", 0.5003, 0.1747, 0.6979], ["Y", 0.1003, 0.8682, 0.7], ["O", 0.5426, 0.0245, 0.5576], ["Y", 0.4395, 0.6177, 0.6883], ["H", 0.461, 0.2904, 0.2239], ["H", 0.0741, 0.7433, 0.2297], ["H", 0.9563, 0.1871, 0.2571], ["H", 0.1934, 0.7132, 0.2357], ["H", 0.4611, 0.7253, 0.8838], ["H", 0.1689, 0.0497, 0.9151], ["H", 0.336, 0.8617, 0.8746], ["H", 0.9219, 0.0167, 0.9036]]}, "definitions": "The barrier for holes is the channel's valence edge less the insulator's, and that for electrons is the insulator's conduction edge less the channel's. By our own rule, the glass's valence edge passes over one filled level for every 20 anions, which in oxides usually puts it 0.2 to 0.7 eV under the highest, and with nitrogen can put it further. Its conduction edge passes over up to as many empty levels that are spread over fewer than ten atoms.", "run_times": ["r²SCAN and HSE06 on the channel in our DFT code, 2 runs (3 to 12 atoms): 10 to 58 s each on 16 vCPUs (AMD EPYC).", "melt, quench and vibrations of the glass with PET-MAD, 6 runs (112 atoms): 1,840 to 2,457 s each on 4 vCPUs (AMD EPYC).", "r²SCAN relaxation of the glass in our DFT code, 6 runs (112 atoms): 93 to 392 s each on 16 vCPUs (AMD EPYC, Intel Xeon).", "levels of the glass in our DFT code, once with HSE06 and twice with dielectric-dependent PBE0, 6 runs (112 atoms): 180 to 493 s each on 16 vCPUs (AMD EPYC, Intel Xeon).", "melt and quench of the film with PET-MAD, 16 runs (138 atoms): 1,823 to 3,095 s each on 4 vCPUs (AMD EPYC).", "relaxation of the sheet on the film with PET-MAD and D3, 16 runs (174 atoms): 323 to 817 s each on 4 vCPUs (AMD EPYC, Intel Xeon).", "r²SCAN+rVV10 relaxation of the stack in our DFT code, 16 runs (174 atoms): 88 to 236 s each on 16 vCPUs (AMD EPYC, Intel Xeon)."]}